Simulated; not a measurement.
{"material": "AlN with Ca on 8.33% of the cation sites and Hf on 8.33% of the cation sites, as a (0001) film at +3% biaxial strain", "wanted": "its permittivity, stiffness and piezoelectric constants", "series": ["AlN with 4 X on cation sites and 4 Hf on cation sites, in a cell of 48 formula units, as a film at +3% strain: the element X changes", "AlN with 4 Ca on cation sites and 4 X on cation sites, in a cell of 48 formula units, as a film at +3% strain: the element X changes", "AlN with 4 Ca on cation sites and 4 Hf on cation sites, in a cell of 48 formula units, as a film: the strain changes", "AlN with n Ca on cation sites and n Hf on cation sites, in a cell of 48 formula units, as a film at +3% strain: the number n changes"], "method": "Plane-wave PAW DFT in our DFT code, at 0 K, in a neutral periodic cell of 48 formula units, Al40Ca4Hf4N48, with a smooth cutoff centred at 570 eV (510 in HSE06). Structures were searched with the learned potential PET-MAD, and relaxed on the forces of r²SCAN+rVV10. The cations are in one fixed quasi-random arrangement. The film is a bulk cell with no surfaces, whose plane is held at this strain from the same composition's stress-free wurtzite phase (positive is tensile). Its height is free. Values in r²SCAN, PBEsol and LDA are each relaxed again in that functional, on its own lattice. Gaps are between the last filled and the first empty level on four k-points that include Γ, after a search for lower electronic states, and HSE06's are on the r²SCAN+rVV10 structures. Optical permittivities and Born charges are by perturbation theory, on k-points that our DFT code refines. The ions' harmonic response, the stiffness and the Berry phases are by finite differences on the k-point (¼, ¼, ¼).", "definitions": "Permittivities are relative and at fixed strain, stiffnesses are at fixed field, and piezoelectric constants are the proper ones. All are those of one domain, with no part from moving walls, hopping defects or a change of phase. Axis 3 is c, from a cation to the anion that it bonds along c, and the tensors are averaged about it. d33f = e33/C33 and e31f = e31 − e33·C13/C33 are a clamped film's, kt² = e33²/(e33² + ε₀·ε33·C33), and the sound speed is the longitudinal one at open circuit. Stiffnesses are the slopes of the stress in the strained state, and C13 is that of σ3. The effective polar frequency is that at which one vibration with all the Born charges' strength would give the ions' part of the permittivity. The shifts are means along axis 3, for a field or a strain along it, and linearity is tested only there. Coordinations are Hoppe's effective ones.", "known_errors": ["Mean errors of r²SCAN+rVV10 against measurements at room temperature, with marks that were set beforehand: undoped wurtzites' stiffness, 5% on 15 values (mark 10%); undoped wurtzites' piezoelectric constants, 17% on 6 values (mark 20%); undoped wurtzites' static permittivity, 8% on 5 values (mark 15%); AlScN's stiffness, 5% on 14 values (mark 10%) and 8% on 6 changes with doping (mark 50%); AlScN's piezoelectric constants e, 10% on 11 values (mark 20%) and 22% on 2 changes with doping (mark 50%); AlScN's piezoelectric constants d, 13% on 7 values (mark 30%); d33 in wurtzite alloys other than AlScN, 57% on 4 values (mark 30%), which misses; their gain in d33, 37% on 6 changes with doping (mark 50%); AlN alloys' coupling, 36% on 7 values (mark 30%) and 65% on 2 changes with doping (mark 50%), which misses; AlN alloys' sound speed, 6% on 5 values (mark 7%) and 20% on 3 changes with doping (mark 50%); AlN alloys' static permittivity, 19% on 8 values (mark 20%); wurtzites' optical permittivity, 12% on 11 values (mark 10%) and 37% on 5 changes with doping (mark 50%), which misses.", "For AlN and its alloys alone, the sizes were off by these amounts: static permittivity −35 to +15% (9 values); constants e −13 to +24% (14 values); constants d −22 to +28% (9 values); coupling −4 to +94% (7 values); stiffness −16 to +14% (19 values); optical permittivity −6 to −3% (3 values).", "Most alloys' measured values are films' or resonators', and laboratories differ by up to about half, so that error may not all be the method's. Strained films, GaN's piezoelectric constants and hosts other than AlN, GaN and ZnO weren't checked against measurements.", "Against denser k-meshes, in three alloys, the semilocal permittivities, stiffnesses and e33 moved by 0.2% at most, and the shears' e by under 2%.", "In 8 polar cells VASP, along our DFT code's patterns of shifts, differed on average by 12.6% in the ions' part of ε33, 1.2% in e33 and 0.3% in C33.", "In 12 nitride alloys, the standard deviation between two or three quasi-random arrangements was 0 to 8% in e33, 1 to 12% in d33f and 0 to 5% in ε33."], "phases": {"wurtzite": {"static_permittivity_33": {"r²SCAN+rVV10": 12.03, "r²SCAN": 12.01, "PBEsol": 13.12, "LDA": 12.86}, "static_permittivity_11": {"r²SCAN+rVV10": 9.31, "r²SCAN": 9.37, "PBEsol": 9.85, "LDA": 9.61}, "optical_permittivity_33": {"r²SCAN+rVV10": 4.88, "r²SCAN": 4.86, "PBEsol": 5.38, "LDA": 5.28}, "optical_permittivity_11": {"r²SCAN+rVV10": 4.67, "r²SCAN": 4.65, "PBEsol": 5.09, "LDA": 5.01}, "e33_C_per_m2": {"r²SCAN+rVV10": 2.52, "r²SCAN": 2.44, "PBEsol": 2.72, "LDA": 2.83}, "e31_C_per_m2": {"r²SCAN+rVV10": -0.5, "r²SCAN": -0.46, "PBEsol": -0.56, "LDA": -0.6}, "e15_C_per_m2": {"r²SCAN+rVV10": -0.14, "r²SCAN": -0.12, "PBEsol": -0.16, "LDA": -0.17}, "d33f_pm_per_V": {"r²SCAN+rVV10": 11.54, "r²SCAN": 11.09, "PBEsol": 14.2, "LDA": 14.33}, "e31f_C_per_m2": {"r²SCAN+rVV10": -1.79, "r²SCAN": -1.67, "PBEsol": -2.14, "LDA": -2.3}, "thickness_coupling_kt2_percent": {"r²SCAN+rVV10": 21.5, "r²SCAN": 20.3, "PBEsol": 24.9, "LDA": 26.3}, "C33_GPa": {"r²SCAN+rVV10": 218, "r²SCAN": 220, "PBEsol": 191, "LDA": 198}, "C11_GPa": {"r²SCAN+rVV10": 293, "r²SCAN": 290, "PBEsol": 275, "LDA": 290}, "C12_GPa": {"r²SCAN+rVV10": 109, "r²SCAN": 105, "PBEsol": 108, "LDA": 116}, "C13_GPa": {"r²SCAN+rVV10": 112, "r²SCAN": 109, "PBEsol": 111, "LDA": 118}, "C44_GPa": {"r²SCAN+rVV10": 115, "r²SCAN": 115, "PBEsol": 107, "LDA": 112}, "sound_speed_along_c_km_per_s": {"r²SCAN+rVV10": 8.42, "r²SCAN": 8.41, "PBEsol": 8.07, "LDA": 8.17}, "gap_eV": {"r²SCAN+rVV10": 2.92, "r²SCAN": 2.94, "PBEsol": 2.5, "LDA": 2.47, "HSE06": 3.73}, "lattice_constants_A": {"r²SCAN+rVV10": [3.299, 4.911], "r²SCAN": [3.303, 4.923], "PBEsol": [3.307, 4.899], "LDA": [3.281, 4.852]}, "what_explains_them_in_r²SCAN+rVV10": {"c_over_a": 1.488, "mean_u": 0.3984, "least_and_most_buckling_of_a_column_A": [0.17, 0.6], "volume_per_cation_site_A3": 23.14, "density_g_per_cm3": 3.925, "by_element": {"Al": {"coordination": 3.9, "bond_A": 1.925, "bader_charge_e": 2.49, "born_charge_11_33_e": [2.59, 2.77], "shift_against_N_pm_per_MV_per_cm": 0.29, "shift_against_N_pm_per_percent_of_strain": 1.27}, "Ca": {"coordination": 4.2, "bond_A": 2.29, "bader_charge_e": 1.45, "born_charge_11_33_e": [2.1, 2.33], "shift_against_N_pm_per_MV_per_cm": 0.36, "shift_against_N_pm_per_percent_of_strain": 2.2}, "Hf": {"coordination": 4.2, "bond_A": 2.078, "bader_charge_e": 2.35, "born_charge_11_33_e": [3.53, 4.27], "shift_against_N_pm_per_MV_per_cm": 0.43, "shift_against_N_pm_per_percent_of_strain": 1.92}, "N": {"coordination": 3.7, "bond_A": 1.943, "bader_charge_e": -2.39, "born_charge_11_33_e": [-2.63, -2.86]}}, "mean_stress_in_the_plane_GPa": 9.9, "effective_polar_frequency_11_33_per_cm": [575, 503], "ions'_part_of_the_permittivity_33": {"linear": 7.14, "between fields of ±1 MV/cm": 7.14}, "with_the_ions_clamped": {"e33_C_per_m2": -0.29, "C33_GPa": 377}, "ions'_part_of_e33_C_per_m2": {"linear": 2.81, "between strains of ±0.5%": 2.81}}}}, "changes": {"from": "AlN with Ca on 8.33% of the cation sites and Hf on 8.33% of the cation sites, as a (0001) film at 0% biaxial strain", "the wurtzite phase's static permittivity along c": {"r²SCAN+rVV10": 1.09, "r²SCAN": 1.03, "PBEsol": 1.38, "LDA": 1.4, "methods_agree_on_the_sign": "yes"}, "the wurtzite phase's e33, in C/m²": {"r²SCAN+rVV10": 0.79, "r²SCAN": 0.77, "PBEsol": 0.89, "LDA": 0.92, "methods_agree_on_the_sign": "yes"}, "the wurtzite phase's d33 with its plane clamped, in pm/V": {"r²SCAN+rVV10": 5.58, "r²SCAN": 5.32, "PBEsol": 7.31, "LDA": 7.41, "methods_agree_on_the_sign": "yes"}, "the wurtzite phase's thickness coupling kt², in %": {"r²SCAN+rVV10": 11.9, "r²SCAN": 11.3, "PBEsol": 14.1, "LDA": 14.8, "methods_agree_on_the_sign": "yes"}, "the wurtzite phase's C33, in GPa": {"r²SCAN+rVV10": -72, "r²SCAN": -70, "PBEsol": -74, "LDA": -78, "methods_agree_on_the_sign": "yes"}}, "r²SCAN+rVV10_structure_of_the_wurtzite_phase": {"cell_A": [[9.897, 0.0, 0.0], [0.0, 11.428, 0.0], [0.0, 0.0, 9.821]], "fractional_positions": {"Al": "0.0013 0.9990 0.0005; 0.1635 0.2464 0.9972; 0.0003 0.1621 0.2507; 0.1587 0.4065 0.2494; 0.9960 0.9988 0.5034; 0.1597 0.2508 0.5029; 0.9974 0.1659 0.7501; 0.1603 0.4085 0.7521; 0.0077 0.5034 0.9951; 0.1580 0.7554 0.0014; 0.0017 0.6713 0.2560; 0.1566 0.9231 0.2510; 0.9949 0.5003 0.5085; 0.1512 0.7582 0.5059; 0.9972 0.6692 0.7509; 0.1595 0.9207 0.7562; 0.3290 0.9973 0.9992; 0.5009 0.2529 0.0052; 0.3301 0.1736 0.2460; 0.5039 0.4039 0.2486; 0.5021 0.2441 0.4978; 0.3323 0.1571 0.7551; 0.3295 0.4915 0.0135; 0.4965 0.7524 0.9982; 0.5074 0.9273 0.2569; 0.5133 0.7562 0.5080; 0.4967 0.9164 0.7527; 0.8324 0.2500 0.9928; 0.6683 0.1593 0.2562; 0.6732 0.9968 0.5068; 0.8344 0.2467 0.5045; 0.6653 0.1666 0.7457; 0.8392 0.4194 0.7563; 0.6628 0.4994 0.9957; 0.8464 0.7522 0.9971; 0.8365 0.9242 0.2571; 0.6778 0.5016 0.5093; 0.8375 0.7526 0.5070; 0.6782 0.6728 0.7546; 0.8426 0.9150 0.7505", "Ca": "0.3310 0.0068 0.4889; 0.5049 0.4047 0.7441; 0.3299 0.6686 0.7483; 0.6687 0.0025 0.9819", "Hf": "0.3269 0.6724 0.2323; 0.3279 0.4903 0.4813; 0.8390 0.4127 0.2379; 0.6717 0.6731 0.2395", "N": "0.9969 0.0040 0.1946; 0.1582 0.2482 0.1904; 0.9974 0.1649 0.4457; 0.1399 0.4105 0.4399; 0.9987 0.0057 0.6963; 0.1621 0.2450 0.6991; 0.9969 0.1660 0.9447; 0.1670 0.4138 0.9496; 0.0127 0.5088 0.1912; 0.1514 0.7601 0.1962; 0.9958 0.6621 0.4483; 0.1380 0.9083 0.4373; 0.0011 0.4992 0.7028; 0.1390 0.7649 0.6948; 0.0037 0.6639 0.9460; 0.1634 0.9176 0.9540; 0.3315 0.0033 0.2058; 0.5055 0.2432 0.1992; 0.3281 0.2051 0.4321; 0.5220 0.4128 0.4497; 0.3261 0.9948 0.7194; 0.4953 0.2151 0.6830; 0.3330 0.1683 0.9530; 0.4946 0.4202 0.9773; 0.3300 0.4844 0.2195; 0.5012 0.7657 0.1949; 0.3327 0.6773 0.4522; 0.5256 0.9079 0.4451; 0.3077 0.4824 0.6786; 0.5282 0.7586 0.6961; 0.3280 0.6602 0.9944; 0.4744 0.9031 0.9432; 0.6722 0.0004 0.2135; 0.8337 0.2383 0.1921; 0.6723 0.1648 0.4498; 0.8352 0.4154 0.4474; 0.6738 0.9991 0.7078; 0.8348 0.2547 0.6973; 0.6643 0.1991 0.9336; 0.8382 0.4208 0.9591; 0.6598 0.4961 0.1941; 0.8478 0.7581 0.1951; 0.6738 0.6644 0.4473; 0.8355 0.9149 0.4522; 0.6947 0.5142 0.6996; 0.8374 0.7511 0.6987; 0.6697 0.6685 0.9604; 0.8620 0.9037 0.9390"}}, "run_times": ["one phase's search with PET-MAD, and its r²SCAN+rVV10 relaxations in our DFT code, 2 runs (96 atoms): 186 to 216 s each on 8 vCPUs (AMD EPYC).", "one phase's r²SCAN+rVV10 relaxations in our DFT code as a clamped film, with starts and steps from PET-MAD (96 atoms): 198 s on 8 vCPUs (Intel Xeon).", "r²SCAN+rVV10 relaxations and responses to fields and strains, for 1 phase, in our DFT code (96 atoms): 875 s on 16 vCPUs (AMD EPYC).", "the phases relaxed again in r²SCAN, in our DFT code, with steps from PET-MAD (96 atoms): 74 s on 8 vCPUs (Intel Xeon).", "r²SCAN relaxations and responses to fields and strains, for 1 phase, in our DFT code (96 atoms): 411 s on 16 vCPUs (AMD EPYC).", "the phases relaxed again in PBEsol, in our DFT code, with steps from PET-MAD (96 atoms): 47 s on 8 vCPUs (Intel Xeon).", "PBEsol relaxations and responses to fields and strains, for 1 phase, in our DFT code (96 atoms): 1,296 s on 16 vCPUs (Intel Xeon).", "the phases relaxed again in LDA, in our DFT code, with steps from PET-MAD (96 atoms): 78 s on 8 vCPUs (AMD EPYC).", "LDA relaxations and responses to fields and strains, for 1 phase, in our DFT code (96 atoms): 333 s on 16 vCPUs (Intel Xeon).", "HSE06 single points in our DFT code, with a search for lower electronic states (96 atoms): 412 s on 16 vCPUs (Intel Xeon)."]}